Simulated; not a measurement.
{"formula": "Mg3Au4Al4", "space_group": "Immm", "property": "relaxed structure and formation energy", "method": {"name": "r²SCAN", "program": "our DFT code", "known_error": "On alloys and other crystals with few anions or none in our tests, it missed measured formation enthalpies by 0.05 eV per atom and volumes by 1.5% on average. Its competing phases and elements may have used any of our builds. Put on one zero, their energies agreed within 0.13 meV per atom in nine of ten, but about one magnetic run in fifty ended in another state."}, "notes": ["A learned potential took the relaxation's first steps, and DFT finished it. No distortion of lower symmetry was looked for, except any that an order of spins or orbitals brings, so the crystal may be unstable against one.", "The values with spin–orbit coupling rest on a further run, with no atom moved. All the others leave it out. In our tests on six compounds, our DFT code and VASP differed by 0.01 eV per atom on average in the coupling's effect on the formation energy.", "The hull is built from a list of measured and predicted phases of these elements, in the same method. Most of those were relaxed by a learned potential and then loosely by DFT, which in a few left the potential's cell as it was.", "In our tests the cohesive energies of 22 transition metals missed by 0.4 eV per atom on average, and a compound carries its elements' errors in proportion.", "The states at the Fermi level are averaged over about 0.1 eV.", "A label such as Mg1 counts that element's sites, in the structure's order.", "The formation energy is relative to hcp Mg, fcc Au and fcc Al.", "Our list of phases has no other structure of this formula, so none was compared."], "structure": {"cell": {"a": 4.002, "b": 7.56, "c": 13.406}, "sites": [["Mg", "2a", 0, 0, 0], ["Mg", "4j", 0.5, 0, 0.3883], ["Au", "4h", 0, 0.2029, 0.5], ["Au", "4i", 0, 0, 0.232], ["Al", "8l", 0, 0.3079, 0.3223]], "relaxed_in": "r²SCAN", "before_relaxation": {"source": "a calculated one from the Alexandria database", "space_group": "Immm", "cell": {"a": 4.016, "b": 7.636, "c": 13.556}, "sites": [["Mg", "2a", 0, 0, 0], ["Mg", "4j", 0.5, 0, 0.3892], ["Au", "4h", 0, 0.204, 0.5], ["Au", "4i", 0, 0, 0.2314], ["Al", "8l", 0, 0.306, 0.3221]]}}, "values": {"formation_energy_eV_per_atom": -0.461, "energy_above_hull_meV_per_atom": 66, "cohesive_energy_eV_per_atom": 3.48, "band_gap_eV": 0.0, "states_at_fermi_level_per_eV_per_atom": 0.3, "unenhanced_sommerfeld_coefficient_mJ_per_K2_per_mol_of_atoms": 0.72, "density_g_per_cm3": 7.93, "volume_Å3_per_atom": 18.44, "magnetic_order": "none", "formation_energy_with_spin_orbit_eV_per_atom": -0.492, "band_gap_with_spin_orbit_eV": 0.0, "states_at_fermi_level_with_spin_orbit_per_eV_per_atom": 0.3, "dimensions_of_bonding": 3, "is_polar": false, "nearest_neighbours_Å": {"Au–Al": 2.51, "Mg–Au": 2.9}, "neighbours": {"Mg1": "6 Au (4 at 3.01 and 2 at 3.11 Å) and 8 Al at 3.43 Å", "Mg2": "6 Au (2 at 2.90 and 4 at 2.93 Å), 1 Mg at 2.99 Å and 6 Al (2 at 3.18 and 4 at 3.19 Å)", "Au1": "2 Al at 2.51 Å (143° apart), 6 Mg (4 at 2.93 and 2 at 3.01 Å) and 1 Au at 3.07 Å", "Au2": "6 Al (4 at 2.58 and 2 at 2.62 Å) and 3 Mg (2 at 2.90 and 1 at 3.11 Å)", "Al": "4 Au (1 at 2.51, 2 at 2.58 and 1 at 2.62 Å), 3 Al (1 at 2.90 and 2 at 2.92 Å) and 5 Mg (1 at 3.18, 2 at 3.19 and 2 at 3.43 Å)"}, "lowest_mixture_of_other_formulas": [{"formula": "MgAuAl", "space_group": "Pnma", "share_of_atoms": 0.545, "formation_energy_eV_per_atom": -0.521, "structure_is_by_analogy": true}, {"formula": "AuAl2", "space_group": "Fm-3m", "share_of_atoms": 0.273, "formation_energy_eV_per_atom": -0.483, "structure_is_from": "the Materials Project"}, {"formula": "MgAu", "space_group": "Pm-3m", "share_of_atoms": 0.182, "formation_energy_eV_per_atom": -0.61, "structure_is_from": "the Materials Project"}], "energy_above_that_mixture_meV_per_atom": 66}, "notes_on_the_results": {"notes": ["No lower state came from starting with parallel spins."]}, "run_times": {"relaxation_and_ground_state": ["The learned potential PET-MAD, first guess at the structure, which DFT may not use (11 atoms): 10 s on 4 vCPUs (AMD EPYC).", "Our DFT code, r²SCAN single point, 4 runs (11 atoms): from 11 s (192 k-points, light settings) to 21 s (192 k-points, spin-polarised, light settings) on 4 vCPUs, summing to 59 s.", "Our DFT code, r²SCAN single point (11 atoms, 540 k-points): 8 s on 16 vCPUs (AMD EPYC).", "Our DFT code, r²SCAN relaxation, 2 runs (11 atoms): 16 s (225 k-points, 11 steps) and 27 s (540 k-points, 8 steps) on 16 vCPUs (AMD EPYC).", "Our DFT code, r²SCAN single point with band energies (11 atoms, 240 k-points, bands at 193 k-points): 9 s on 16 vCPUs (AMD EPYC).", "Our DFT code, r²SCAN single point with density of states (11 atoms, 135 k-points, 1,080-point k-mesh for the density of states): 11 s on 16 vCPUs (AMD EPYC).", "Our DFT code, r²SCAN+SOC single point with density of states (11 atoms, 135 k-points, 1,080-point k-mesh for the density of states): 27 s on 16 vCPUs (AMD EPYC).", "Together these used 31 vCPU-minutes."]}}